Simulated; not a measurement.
{"formula": "Ho2O2S", "space_group": "P-3m1", "property": "dielectric response", "method": {"name": "r²SCAN perturbation theory, at 0 K", "program": "our DFT code", "known_error": "In our tests against measurements, in r²SCAN, electronic permittivities of main-group and closed-shell compounds were typically 4% too high (65 crystals), and static ones under 20 were 4% off (85, mostly measured at room temperature); in oxides with 4f in the core, three electronic ones were within 7% and four static ones under 30 were 1 to 22% off."}, "notes": ["The indices and the reflectance, at normal incidence, hold well below the gap and above the vibrations, and the polarisability is by Clausius and Mossotti's relation. A single permittivity is a mean over directions, and the single index and the reflectance follow from the mean electronic permittivity. The principal indices are listed lowest first, and the birefringence is their spread.", "Tensors have x along a and y in the plane of a and b, and a Born tensor is that of the atom at its site's listed position, with a row for each direction of the field.", "The listed frequencies are harmonic, at Γ and transverse, with each degenerate set given once. Stability away from Γ wasn't calculated.", "The remaining notes are on the crystal's structure and ground state.", "Ho is calculated as trivalent, with its 4f electrons held in the core, so their moment and levels are left out. Its PAW file is pslibrary's, regenerated with an added f projector that was set by agreement with VASP.", "The gap in r²SCAN is usually too narrow, but the 4f levels that are left out, above all Pr's and Tb's, can really lie inside a wide gap, and make the real one narrower still."], "caution": "The crystal's structure or ground state is in some doubt; see the notes after the results.", "values": {"static_permittivity": 12.9, "electronic_permittivity": 4.75, "ionic_permittivity": 8.15, "refractive_index": 2.18, "principal_refractive_indices": [2.174, 2.184, 2.184], "birefringence": 0.01, "reflectance_below_the_gap": 0.138, "electronic_polarisability_Å3_per_formula_unit": 10.7, "static_permittivity_tensor": [[12.7, 0, 0], [0, 12.7, 0], [0, 0, 13.3]], "electronic_permittivity_tensor": [[4.77, 0, 0], [0, 4.77, 0], [0, 0, 4.72]], "born_charges_e": [{"site": "Ho", "mean": 3.76, "tensor": [[3.71, 0, 0], [0, 3.71, 0], [0, 0, 3.86]]}, {"site": "O", "mean": -2.65, "tensor": [[-2.62, 0, 0], [0, -2.62, 0], [0, 0, -2.71]]}, {"site": "S", "mean": -2.22, "tensor": [[-2.18, 0, 0], [0, -2.18, 0], [0, 0, -2.3]]}], "infrared_active_frequencies_cm-1": [206, 250, 383, 452], "permittivity_that_each_adds": [2.83, 2.31, 2.45, 0.56], "other_optical_frequencies_cm-1": [107, 194, 454, 482], "highest_polar_longitudinal_frequency_cm-1": 563}, "structure": {"cell": {"a": 3.761, "c": 6.551}, "sites": [["Ho", "2d", "1/3", "2/3", 0.2834], ["O", "2d", "1/3", "2/3", 0.6289], ["S", "1a", 0, 0, 0]], "relaxed_in": "r²SCAN", "starting_structure": "a calculated one from the Materials Project"}, "ground_state": {"method": "r²SCAN", "program": "our DFT code", "energy_above_hull_meV_per_atom": 0, "magnetic_order_without_4f_moments": "none"}, "notes_on_the_results": {"notes": ["Of the 8.15 that the ions add to the mean permittivity, 2.83 comes from the vibration at 206 cm⁻¹ (kinetic energy 90% S), 2.45 from that at 383 cm⁻¹ (92% O) and 2.31 from that at 250 cm⁻¹ (74% S, 14% Ho and 12% O). The polar vibrations' mean frequency, weighted by what each adds and taken over inverse squares, is 257 cm⁻¹.", "The lowest optical vibration's kinetic energy is 98% Ho, and the highest one's 99% O.", "The structure's symmetry forbids piezoelectricity.", "The remaining notes are on the crystal's structure and ground state.", "Learned potentials relaxed some other structures of this formula and put them higher, and DFT didn't calculate them, so one may still be lower."]}, "run_times": {"this_property": ["Our DFT code, r²SCAN DFPT Γ-point phonons, permittivity and Born charges with their ground state (5 atoms, 144 k-points, 144-point k-mesh for the field's response in a reduced basis, 400-point k-mesh for the sum of the electric susceptibility): 82 s on 4 vCPUs (AMD EPYC)."]}}